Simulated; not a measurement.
{"formula": "Bi4V2O11", "space_group": "Cm", "property": "point defect", "of": {"defect": "V on Bi's site", "site_is_one_of": [["Bi", "4b", 0, 0.1612, 0], ["Bi", "4b", 0.0706, 0.3238, 0.4774]]}, "method": {"name": "r²SCAN supercell at one k-point, searched from several starting structures in PBEsol, corrected for its size, and set against HSE06's band edges", "program": "VASP 6.6.1, with our DFT code for the band edges and the permittivity, and pydefect 0.10.1 for the correction", "known_error": "This sort of defect wasn't checked systematically, but donors' levels deeper than 0.1 eV were 0.4 eV from measured ones on average, and anion vacancies' 0.6 eV; formation energies were 0.5 eV off for Schottky and Frenkel pairs, nearly all in halides, and a like calculation of neutral oxygen vacancies was 0.8 eV off."}, "notes": ["Charges from +2 to −2 were calculated, in a supercell of 68 atoms whose images lie 9.9 Å apart. There, at one mean-value k-point, away from Γ, VASP relaxed 23 defect structures with PBEsol, and then, with r²SCAN, the best at each charge that the defect held. A relaxation stops, often at its first step in the second functional, once it is predicted to gain under 4 meV more in the first or 8 meV in the second, and that gain is counted. One that runs out of steps may have up to 50 meV left. The size correction (after Kumagai and Oba) uses a static permittivity of 29 to 44 by axis.", "The band edges are HSE06's, by our DFT code, 3.7 eV apart. Aligned by the mean electrostatic potential, HSE06's valence-band top lies 0.49 eV below r²SCAN's, and its conduction-band bottom 0.40 eV above r²SCAN's, whose gap is 2.80 eV with the supercell's settings. These values leave out spin–orbit coupling, which narrows the ground state's gap by 0.18 eV. Unless it is said below, a deep level stays put while those edges move, so its depth changes by that edge's shift.", "Only the nearest neighbours are listed, so longer bonds may be left out.", "The remaining notes are on the crystal's structure and ground state.", "With spin–orbit coupling a gap in r²SCAN is usually too narrow, so it needn't be nearer the real one than the gap without."], "caution": "Some of these results are doubtful; see the notes after them.", "values": {"stable_charges": null, "transition_levels": null, "formation_energy_with_fermi_level_at_valence_band_top_eV": null, "formation_energy_with_fermi_level_in_mid_gap_eV": null}, "structure": {"cell": {"a": 5.68, "b": 15.153, "c": 5.63, "beta": 92.21}, "sites": [["Bi", "4b", 0, 0.1612, 0], ["Bi", "4b", 0.0706, 0.3238, 0.4774], ["V", "2a", 0.0725, 0, 0.5125], ["V", "2a", 0.502, 0, 0.9422], ["O", "2a", 0.2795, 0, 0.119], ["O", "2a", 0.3731, 0, 0.6435], ["O", "2a", 0.9185, 0, 0.7546], ["O", "4b", 0.132, 0.3988, -0.0022], ["O", "4b", 0.3007, 0.2471, 0.2246], ["O", "4b", 0.3202, 0.2501, 0.7071], ["O", "4b", 0.4914, 0.4023, 0.3817]], "relaxed_in": "r²SCAN", "starting_structure": "a calculated one from the Alexandria database"}, "ground_state": {"method": "r²SCAN", "program": "our DFT code", "energy_above_hull_meV_per_atom": 17, "magnetic_order": "none"}, "notes_on_the_results": {"notes": ["The perfect crystal gains by a distortion that a defect or a carrier set off in another calculation, so it is probably unstable at 0 K, and these numbers are for the undistorted form.", "The defect's levels aren't settled, since at a charge of +2 and −2 the whole cell rearranged. Started from the same rearrangement, the perfect supercell gains nothing that matters in PBEsol, so the rearrangement is the defect's own, and reaches too far for this cell.", "The study goes on without counting those runs of the defect, so none of the numbers below is settled. That leaves no calculated state at a charge of +2 and −2, though one there may be stable. It may lie far lower, so any formation energy below may be far too high, and any charge beyond those that were calculated is a guess. As the Fermi level rises through the gap, the defect's charge goes from +1 to −1. (+1/−1) lies 2.59 eV above the valence-band top and 1.10 eV below the conduction-band bottom. It takes more than one electron at once (negative U), and there the charge 0 lies 0.20 eV higher.", "At a charge of +1, with one unpaired electron and 89% of the atoms' spin on one V, it has 5 O at 1.73 to 2.14 Å, where Bi had 4 O at 2.19 to 2.32 Å, and lies 1.2 Å off the site. At a charge of −1, with three unpaired electrons and 86% of the atoms' spin on two V, it has 5 O at 1.86 to 2.12 Å, where Bi had 4 O at 2.19 to 2.32 Å, and lies 1.1 Å off the site.", "Formation energy, not settled: 2.25 eV with the Fermi level in mid-gap (0.41 eV at the valence-band top and 1.90 eV at the conduction-band bottom), under the conditions of growth that favour the defect most, with chemical potentials, counted from the elements at 0 K, of −5.20 eV for V and −0.70 eV for Bi, in equilibrium with solid BiVO₄ from the Materials Project, solid Bi₂₄V₂O₄₁ from the Materials Project and solid Bi₆V₃O₁₆ from the Materials Project. Under the conditions that favour it least, it costs 0.60 eV more. A known phase that wasn't calculated might rule that growth out. These energies put the crystal 7 meV per atom above its competing phases of other formulas, which is within the functional's error, so it is taken as level with them, which narrows the chemical potentials' range or fixes them.", "At a charge of −1 the defect can capture a hole from the valence-band top, which frees 2.40 eV. Its luminescence isn't settled, since its levels aren't, so these numbers are only for information. The atoms then move, by 8.7 amu^½ Å in mass-weighted distance, and give 0.41 eV to phonons, so the emission peaks at 1.98 eV. Of that relaxation, 0.08 eV is the correction for the cell's size, mostly for the ions' polarisation beyond it. The motion and its forces are only those within the cell. By the forces that set off that motion, the phonons' mean energy is 72 meV, and so the Huang–Rhys factor is 5.7. That makes the band 0.41 eV wide at half its height in the cold, and 0.43 eV at 300 K. The two states' parabolas cross 2.4 eV up, which is the classical barrier to capture without light. Any error in HSE06's gap passes into these energies. This capture is at the level (0/−1), 2.40 eV above the valence-band top and 1.30 eV below the conduction-band bottom. That isn't among the levels above, since the state at a charge of 0 misses being stable by 0.20 eV where it comes nearest. In that state, with two unpaired electrons and 90% of the atoms' spin on one V, it has 4 O at 1.86 to 2.10 Å, where Bi had 4 O at 2.19 to 2.32 Å, and lies 0.8 Å off the site.", "At a charge of +2, 0, −1 and −2 at least one starting structure didn't settle, or rearranged the whole cell, and is left out. It didn't settle on every site, so a lower one may have been missed. Where V has a partly filled d or f shell, its levels are less sure, since r²SCAN misplaces such a shell.", "These further numbers aren't settled. States at a charge of +2 and −2 aren't counted, since the whole cell rearranged. If they are counted, then by r²SCAN's own states, at +2, +1, 0, −1 and −2, (+2/−1) lies 0.81 eV below the conduction-band bottom, and the uncounted state at a charge of −2 misses being stable by 0.87 eV. The formation energy in mid-gap is then 0.65 eV, under the conditions of growth that favour the defect most.", "The remaining notes are on the crystal's structure and ground state.", "The crystal's relaxation moved far from the starting structure.", "Such an estimate is often off by about 10 meV per atom. The estimate rests on a structure that a learned potential relaxed, and DFT didn't.", "Another structure of this formula, one from the Materials Project in space group P2_1/c, lies 11 meV per atom below the crystal.", "Without spin–orbit coupling, a wide gap in r²SCAN of an oxide of Bi is typically within about 10% of the measured edge of absorption."]}, "run_times": {"this_property": ["Our DFT code, r²SCAN single point (17 atoms, 36 k-points): 12 s on 4 vCPUs (AMD EPYC).", "Our DFT code, HSE06 single point with band energies (17 atoms, 36 k-points, bands at 4 k-points): 94 s on 16 vCPUs (AMD EPYC).", "Our DFT code, r²SCAN single point with band energies (17 atoms, 90 k-points, bands at 4 k-points): 34 s on 4 vCPUs (AMD EPYC).", "Our DFT code, r²SCAN DFPT Γ-point phonons, permittivity and Born charges with their ground state (17 atoms, 75 k-points, further k-points of its own for the field's response): 86 s on 16 vCPUs (AMD EPYC).", "pydefect, finite-size charge corrections, 23 runs: 1 to 3 s each on 4 vCPUs (AMD EPYC), summing to 52 s.", "Its runs, timed or not, include those on the perfect crystal, and any on an element, but not those behind its hull of competing phases."]}}